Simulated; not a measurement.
{"formula": "Ba2La4CuPtO10", "space_group": "Cmmm", "property": "magnetic ground state among collinear orders", "method": {"name": "r²SCAN+U (U = 3 eV on Cu)", "program": "dft", "known_error": "It can choose the wrong order, or give one to a crystal that really has none, and on three antiferromagnets of divalent Cu in our tests, r²SCAN with a U made the strongest coupling 1.3 to 1.9 times the measured one. Its competing phases and elements may have used one too. Put on one zero, their energies agreed within 0.13 meV per atom in nine of ten, but about one magnetic run in fifty ended in another state."}, "notes": ["The moments are spins alone, and a site's is that within a sphere whose radius is about 0.4 of its atom's shortest bond.", "A label such as O2 counts that element's sites, in the structure's order.", "The values with spin–orbit coupling rest on a further run, with no atom moved and the spins started along c. All the others leave it out.", "In our tests on ten oxides and oxychlorides of divalent Cu, the gap in r²SCAN with a U missed measured ones by 0.4 eV on average, and was from 1.0 too narrow to 0.4 too wide.", "With spin–orbit coupling a gap in r²SCAN+U is usually too narrow, so it needn't be nearer the real one than the gap without.", "Where Cu is beyond divalent, the gap and the moments can be false: r²SCAN with a U gave both to LaCuO₃, whose films are paramagnetic metals (Wang et al., arXiv:2504.07369, 2025)."], "caution": "Some of these results are doubtful; see the notes after them.", "structure": {"cell": {"a": 9.687, "b": 9.766, "c": 5.905}, "sites": [["Ba", "4e", 0.25, 0.25, 0], ["La", "4h", 0.1724, 0, 0.5], ["La", "4j", 0, 0.3229, 0.5], ["Cu", "2a", 0, 0, 0], ["Pt", "2b", 0.5, 0, 0], ["O", "4f", 0.25, 0.25, 0.5], ["O", "8n", 0, 0.1376, 0.2395], ["O", "8o", 0.3557, 0, 0.2437]], "relaxed_in": "r²SCAN+U (U = 3 eV on Cu)", "starting_structure": "a calculated one from the Materials Project"}, "values": {"magnetic_order": "ferromagnetic", "kind_of_order_is_decided_in_this_method": false, "net_moment_μB_per_formula_unit": 1.0, "magnetisation_T": 0.042, "site_moments_μB": {"Cu": 0.63, "O2": 0.09}, "with_spin_orbit": {"sizes_of_spin_moments_μB": {"Cu": 0.62}, "net_spin_moment_μB_per_formula_unit": 1.0}, "without_it_on_the_same_k_points": {"sizes_of_spin_moments_μB": {"Cu": 0.63}, "net_spin_moment_μB_per_formula_unit": 1.0}, "list_of_orders": [{"order": "spins opposed in none of the Cu–Cu pairs at 5.91 Å and half at 6.88 Å", "energy_meV_per_magnetic_atom": -0.1}, {"order": "parallel spins", "energy_meV_per_magnetic_atom": 0}, {"order": "spins opposed in none of the Cu–Cu pairs at 5.91 Å and all at 6.88 Å", "energy_meV_per_magnetic_atom": 0.0}, {"order": "spins opposed in all of the Cu–Cu pairs at 5.91 Å and all at 6.88 Å", "energy_meV_per_magnetic_atom": 0.2}]}, "ground_state": {"method": "r²SCAN+U", "program": "dft", "energy_above_hull_meV_per_atom": 0}, "notes_on_the_results": {"notes": ["By their coarse meshes of k-points, the list's energies can be several meV off.", "The lowest orders that were compared lie within 1 meV per magnetic atom of each other, so in this method the crystal would order only below about 10 K, if at all, unless other pairs of spins couple more strongly.", "The magnetic order is undecided, since the lowest states are too close to rank with confidence. One of them has opposed spins and no net moment, and the values are for another.", "This is the lowest state found from seven collinear starts. The list's distances and energies, per Cu, are from rougher runs with fewer k-points, on the structure relaxed from parallel spins. With the full k-points, and relaxed only where that promised a gain, the best other state lies within 0.1 meV per Cu of it. The list leaves out further states, from +0.2 up.", "The electrons with a U may settle in several states, and this is the lowest that a search found in this cell."]}}